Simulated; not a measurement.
{"formula": "Ba3Mg2Bi4", "space_group": "C2/m", "property": "Bader charges", "method": {"name": "r²SCAN+rVV10, with Bader's analysis of the density", "program": "our DFT code", "known_error": "In our tests on over 100 crystals, our DFT code's and VASP's mean charges of an element differed by 0.01 e in the median, and by about 0.3 e at most, in perchlorates, where our DFT code's match a calculation with all the electrons."}, "notes": ["Sites are numbered by element in the order of the structure's list, and are given only where an element's atoms differ by 0.05 e or more.", "A Bader charge is not an oxidation state: in a salt it's usually smaller, and in an alloy it also counts how the atoms share the space.", "Our own script averages the atoms' charges, and gives any maximum of the density on a bond between two like atoms of a non-metal or metalloid to those atoms.", "The values leave out spin–orbit coupling.", "The remaining notes are on the crystal's structure and ground state.", "Without spin–orbit coupling, the gap in r²SCAN+rVV10 of a compound of Pb, Bi or Po can be far wider than the real one, as it is in PbTe and Bi₂Te₃.", "With spin–orbit coupling a gap in r²SCAN+rVV10 is usually too narrow, so it needn't be nearer the real one than the gap without.", "r²SCAN+rVV10 can choose the wrong magnetic order, or give one to a crystal that really has none."], "caution": "The crystal's structure or ground state is in some doubt; see the notes after the results.", "structure": {"cell": {"a": 14.536, "b": 4.835, "c": 10.344, "beta": 117.05}, "sites": [["Ba", "2a", 0, 0, 0], ["Ba", "4i", 0.38, 0, 0.3052], ["Mg", "4i", 0.3062, 0, 0.6411], ["Bi", "4i", 0.0929, 0, 0.3943], ["Bi", "4i", 0.3027, 0, 0.9279]], "relaxed_in": "r²SCAN+rVV10", "starting_structure": "a calculated one from the Alexandria database"}, "values": {"mean_charges_e": {"Ba": 1.26, "Mg": 1.45, "Bi": -1.67}, "charges_of_unlike_sites_e": {"Bi1": -2.03, "Bi2": -1.31}, "mean_basin_volumes_Å3": {"Ba": 30.4, "Mg": 8.9, "Bi": 53.7}}, "ground_state": {"method": "r²SCAN+rVV10", "program": "our DFT code", "energy_above_hull_meV_per_atom": 68, "magnetic_order": "antiferromagnetic"}, "notes_on_the_results": {"notes": ["The remaining notes are on the crystal's structure and ground state.", "Another structure of this formula, one from OQMD in space group C2/m too but with its atoms arranged differently, lies 63 meV per atom below the crystal.", "Spin–orbit coupling takes the ground state's largest spin moment from 0.22 to 0.13 μB."]}, "run_times": {"this_property": ["Our DFT code, r²SCAN+rVV10 single point with Bader charges (18 atoms, 60 k-points, spin-polarised): 37 s on 16 vCPUs (AMD EPYC)."]}}